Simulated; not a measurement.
{"formula": "AgSbS2", "space_group": "C2/c", "property": "surface energy and band edges", "of": {"face": "(1 0 2)", "termination": "S, with S at 0.12 Å and Ag2Sb2 at 0.35 Å beneath it as cut"}, "method": {"name": "r²SCAN on a slab, with HSE06 for the band edges that are marked so", "program": "dft", "known_error": "In our tests on ten faces, ionisation energies were on average 0.4 eV off in HSE06 and 0.8 in r²SCAN, and up to 1.1 and 1.7 too low (MgO), and seven faces' affinities 0.3 and 0.4 eV off on average, and up to 0.9 and 1.2; the surface energy is untested."}, "notes": ["The cut breaks 2.8 Ag–S (2.55 Å) and 2.8 Sb–S (2.53 Å) bonds per nm², besides 2.8 Ag–S (3.07 Å) and 2.8 Sb–S (3.31 Å) contacts, for the two new faces together.", "The slab is bare and stoichiometric. A learned potential (PET-OMat) chose its cut and starting positions, from which r²SCAN relaxed it, with its middle held. A reconstruction may have been missed.", "The values leave out spin–orbit coupling.", "The remaining notes are on the crystal's structure and ground state.", "r²SCAN puts Cu's and Ag's filled d levels too high, so such a compound's gap is typically 0.6 to 1.1 eV too narrow, and can close."], "caution": "The crystal's structure or ground state is in some doubt; see the notes after the results.", "values": {"surface_energy_J_per_m2": 0.26, "ionisation_energy_eV": 5.69, "electron_affinity_eV": 4.09, "ionisation_energy_hse06_eV": 6.05, "electron_affinity_hse06_eV": 3.93, "gap_at_face_eV": 1.6, "tensile_surface_stress_averaged_over_directions_N_per_m": 0.1, "outer_atoms_move_out_from_slab_middle_A": {"S": -0.29}}, "structure": {"cell": {"a": 12.797, "b": 4.626, "c": 13.273, "beta": 98.65}, "sites": [["Ag", "4a", 0, 0, 0], ["Ag", "4e", 0, 0.4914, 0.25], ["Sb", "8f", 0.2452, 0.0246, 0.8723], ["S", "8f", 0.1088, 0.3074, 0.4142], ["S", "8f", 0.1439, 0.1524, 0.699]], "relaxed_in": "r²SCAN", "starting_structure": "a calculated one from the Materials Project", "slab": {"atoms": 96, "thickness_A": 16.5, "surface_cell": {"a": 4.63, "b": 30.55, "gamma": 90.0}}}, "ground_state": {"method": "r²SCAN", "program": "dft", "energy_above_hull_meV_per_atom": 0, "magnetic_order": "none"}, "notes_on_the_results": {"notes": ["The remaining notes are on the crystal's structure and ground state.", "The crystal's relaxation began in space group Cc with 16 atoms in the primitive cell, and ended within 0.03 Å of the higher symmetry of space group C2/c.", "Learned potentials relaxed some other structures of this formula and put them higher, and DFT didn't calculate them, so one may still be lower."]}, "run_times": {"this_property": ["The learned potential PET-OMat, first guess at the structure, which DFT may not use (16 atoms): 12 s on 4 vCPUs (Intel Xeon).", "The learned potential PET-OMat, screening and relaxations of candidate slabs, 3 runs (at most 128 atoms): from 1.9 min (1 face) to 11 min (17 faces) on 16 vCPUs (Intel Xeon), summing to 16 min.", "r²SCAN relaxation in a fixed cell, 6 runs (cell with vacuum): from 58 s (64 atoms, 4 k-points, 7 steps) to 2.8 min (160 atoms, 2 k-points, 6 steps) on 16 vCPUs (Intel Xeon), summing to 11 min.", "r²SCAN single point, 10 runs: from 21 s (64 atoms, 2 k-points, cell with vacuum) to 4.2 min (160 atoms, 6 k-points, cell with vacuum) on 16 vCPUs (Intel Xeon), summing to 12 min.", "r²SCAN single point, 2 runs (16 atoms): 39 s (45 k-points) and 44 s (54 k-points) on 4 vCPUs (Intel Xeon).", "r²SCAN single point with band energies, 3 runs (cell with vacuum): from 4.0 min (96 atoms, 5 k-points, bands at 13 k-points) to 8.1 min (160 atoms, 6 k-points, bands at 10 k-points) on 16 vCPUs (Intel Xeon), summing to 16 min.", "r²SCAN single point with band energies, 2 runs (16 atoms, bands at 1 k-point): 19 s (24 k-points) and 21 s (30 k-points) on 4 vCPUs (Intel Xeon).", "HSE06 single point with band energies (16 atoms, 30 k-points, bands at 4 k-points): 58 s on 16 vCPUs (AMD EPYC).", "HSE06 single point, 3 runs (cell with vacuum): from 2.6 min (64 atoms, 2 k-points) to 4.4 min (96 atoms, 2 k-points) on 16 vCPUs (Intel Xeon), summing to 11 min.", "Together these used 18 vCPU-hours.", "These runs were for 3 cuts of its faces together."]}}